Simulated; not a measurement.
{"formula": "AgSb4Se7", "space_group": "P-3m1", "property": "relaxed structure and formation energy", "method": {"name": "r²SCAN+rVV10", "program": "dft", "known_error": "On layered crystals in our tests, it missed measured formation enthalpies by 0.08 eV per atom and volumes by 1.9% on average. Its competing phases and elements may have used any of our builds. Put on one zero, their energies agreed within 0.13 meV per atom in nine of ten, but about one magnetic run in fifty ended in another state."}, "notes": ["The values with spin–orbit coupling rest on a further run, with no atom moved. All the others leave it out.", "The hull is built from a list of measured and predicted phases of these elements, in the same method. Most of those were relaxed by a learned potential and then loosely by DFT, which in a few left the potential's cell as it was.", "In our tests the cohesive energies of 22 transition metals missed by 0.4 eV per atom on average, and a compound carries its elements' errors in proportion.", "The states at the Fermi level are averaged over about 0.1 eV.", "A label such as Sb1 counts that element's sites, in the structure's order.", "The formation energy is relative to fcc Ag, rhombohedral Sb and trigonal Se.", "Our list of phases has no other structure of this formula, so none was compared."], "values": {"formation_energy_eV_per_atom": -0.251, "energy_above_hull_meV_per_atom": 8, "cohesive_energy_eV_per_atom": 3.02, "band_gap_eV": 0.0, "states_at_fermi_level_per_eV_per_atom": 0.3, "unenhanced_sommerfeld_coefficient_mJ_per_K2_per_mol_of_atoms": 0.71, "density_g_per_cm3": 6.15, "volume_Å3_per_atom": 25.81, "magnetic_order": "none", "formation_energy_with_spin_orbit_eV_per_atom": -0.243, "band_gap_with_spin_orbit_eV": 0.0, "states_at_fermi_level_with_spin_orbit_per_eV_per_atom": 0.3, "dimensions_of_bonding": 2, "is_polar": false, "nearest_neighbours_Å": {"Ag–Se": 2.77, "Sb–Se": 2.79}, "neighbours": {"Ag": "6 Se at 2.77 Å [AgSe₆ octahedron]", "Sb1": "6 Se (3 at 2.79 and 3 at 2.91 Å) [SbSe₆ octahedron]", "Sb2": "6 Se (3 at 2.79 and 3 at 2.99 Å) [SbSe₆ octahedron, angles 84 to 92°]", "Se1": "6 Sb at 2.99 Å", "Se2 and Se3": "3 Sb at 2.79 Å", "Se4": "3 Ag at 2.77 Å and 3 Sb at 2.91 Å"}, "lowest_mixture_of_other_formulas": [{"formula": "Sb2Se3", "space_group": "Pnma", "share_of_atoms": 0.694, "formation_energy_eV_per_atom": -0.289, "structure_is_from": "the Materials Project"}, {"formula": "AgSbSe2", "space_group": "C2/c", "share_of_atoms": 0.222, "formation_energy_eV_per_atom": -0.231, "structure_is_by_analogy": true}, {"formula": "AgSe2", "space_group": "Pa-3", "share_of_atoms": 0.083, "formation_energy_eV_per_atom": -0.088, "structure_is_by_analogy": true}], "energy_above_that_mixture_meV_per_atom": 8}, "structure": {"cell": {"a": 4.003, "c": 22.316}, "sites": [["Ag", "1a", 0, 0, 0], ["Sb", "2d", "1/3", "2/3", 0.148], ["Sb", "2d", "1/3", "2/3", 0.4153], ["Se", "1b", 0, 0, 0.5], ["Se", "2c", 0, 0, 0.218], ["Se", "2d", "1/3", "2/3", 0.6545], ["Se", "2d", "1/3", "2/3", 0.9313]], "relaxed_in": "r²SCAN+rVV10", "before_relaxation": {"source": "a calculated one from the Alexandria database", "space_group": "P-3m1", "cell": {"a": 4.051, "c": 23.461}, "sites": [["Ag", "1a", 0, 0, 0], ["Sb", "2d", "1/3", "2/3", 0.1425], ["Sb", "2d", "1/3", "2/3", 0.419], ["Se", "1b", 0, 0, 0.5], ["Se", "2c", 0, 0, 0.2093], ["Se", "2d", "1/3", "2/3", 0.6477], ["Se", "2d", "1/3", "2/3", 0.9335]]}}, "notes_on_the_results": {"notes": ["DFT reaches this structure both by itself and after a learned potential has taken the relaxation's first steps. No distortion of lower symmetry was looked for, except any that an order of spins or orbitals brings, so the crystal may be unstable against one.", "Through its 6 Se, Ag shares edges with 6 Ag and 6 Sb, and corners with 6 Sb. Through its 6 Se, Sb1 shares edges with 3 Ag and 6 Sb, and corners with 3 Ag. Through its 6 Se, Sb2 shares edges with 9 Sb, and corners with 3 Sb (Sb–Se–Sb 180°).", "The strongest bonds, judged by their lengths, form layers, and the shortest contact between those is Se–Se at 3.67 Å.", "The relaxed crystal is itself among the listed phases, one from Alexandria.", "No lower state came from starting with parallel spins."]}, "run_times": {"relaxation_and_ground_state": ["The learned potential PET-MAD, first guess at the structure, which DFT may not use (12 atoms): 12 s on 4 vCPUs (AMD EPYC).", "r²SCAN+rVV10 single point, 5 runs (12 atoms): from 6 s (36 k-points, spin-polarised) to 24 s (144 k-points, spin-polarised, light settings) on 4 vCPUs, summing to 66 s.", "r²SCAN+rVV10 relaxation, 2 runs (12 atoms, 6 steps): 20 s (98 k-points) and 54 s (162 k-points) on 4 vCPUs (Intel Xeon).", "r²SCAN+rVV10 relaxation (12 atoms, 288 k-points, 4 steps): 8 s on 16 vCPUs (AMD EPYC).", "r²SCAN+rVV10 single point with band energies (12 atoms, 200 k-points, bands at 104 k-points): 11 s on 16 vCPUs (AMD EPYC).", "r²SCAN+rVV10 single point with density of states (12 atoms, 98 k-points, 784-point k-mesh for the density of states): 20 s on 4 vCPUs (AMD EPYC 9R45).", "r²SCAN+rVV10+SOC single point with density of states (12 atoms, 98 k-points, 784-point k-mesh for the density of states): 4 s on one H100 GPU.", "Together these used 17 vCPU-minutes and 4 s of an H100."]}}